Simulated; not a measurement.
{"formula": "Cu2CdSnSe4", "space_group": "I-42m", "property": "optical response and colour of a metal", "method": {"name": "r²SCAN", "program": "dft", "known_error": "In our tests on 21 metals, its reflectance near 633 nm missed the measured one by 4 percentage points in the median, but by 19 to 28 in copper, TiN and AuAl₂, and in an earlier test by 38 in VN."}, "notes": ["The spectrum is that of independent particles, without local fields or spin–orbit coupling. The free electrons' damping isn't calculated, but taken as 0.1 eV. The transitions between bands are smeared by 0.1 eV, and their lifetimes, which would smooth peaks and dips, are left out.", "A reflectance is a flat surface's at normal incidence, and the colour is that of its mirror reflection in daylight. They and ε are means over polarisations. The film is free-standing and has that mean ε, and the sunlight is AM1.5G. The sphere is far smaller than the wavelength, and a value for a range is a mean over photon energy. The dip is the lowest clear local minimum from 390 to 750 nm, and its place is only rough.", "r²SCAN puts the filled d bands of Cu too high, so any transitions from them begin too low, in a true metal by some tenths of an eV.", "The remaining notes are on the crystal's structure and ground state.", "r²SCAN puts Cu's and Ag's filled d levels too high, so such a compound's gap is typically 0.6 to 1.1 eV too narrow, and can close."], "caution": "Some of these results are doubtful; see the notes after them.", "values": {"unscreened_plasma_energy_of_free_electrons_eV": null, "polarisation_of_plasmon_and_onset": "none, as they are those of the mean ε", "lowest_plasmon_eV": null, "interband_onset_eV": null, "reflectance_percent": {"450 nm": 25, "550 nm": 25, "633 nm": 25, "650 nm": 25}, "permittivity_at_633_nm": {"ε1": 6.1, "ε2": 4.6}, "dip_in_reflectance": {"wavelength_nm": 600, "reflectance_percent": 24}, "interband_ε2": {"0.5 eV": 3.7, "0.75 eV": 3.6, "1 eV": 4.3, "1.25 eV": 6.3, "1.5 eV": 8.3, "2 eV": 4.3, "3 eV": 4.6, "5 eV": 6.3}, "colour_CIELAB": {"L*": 57, "a*": -1, "b*": -1, "C*": 1}, "sunlight_absorbed_by_an_opaque_piece_percent": 71, "daylight_through_a_10_nm_film_percent": 61, "width_of_hyperbolic_range_eV": 0.0, "absorption_of_a_small_sphere_in_water_um2_per_um3": {"400 to 700 nm": 8.7, "700 to 1350 nm": 4.6}, "mean_interband_ε2_from_800_to_2500_nm": 5.2}, "structure": {"cell": {"a": 5.853, "c": 11.466}, "sites": [["Cu", "4d", 0, 0.5, 0.25], ["Cd", "2a", 0, 0, 0], ["Sn", "2b", 0, 0, 0.5], ["Se", "8i", 0.2441, 0.2441, 0.3595]], "relaxed_in": "r²SCAN", "starting_structure": "a measured one from the Crystallography Open Database"}, "measured": ["The measured band gap is 0.96 eV, at an unstated temperature, taken here to be of the form with space group I-42m (quoted by Sarmadian et al., arXiv:1605.05842, 2016).", "A measured gap includes the effects of vibrations and of spin–orbit coupling, which usually narrow it, and an optical one is lower again by the exciton's binding. Where the gap is indirect, a value that isn't said to be direct or indirect may be the lowest direct gap."], "ground_state": {"method": "r²SCAN", "program": "dft", "energy_above_hull_meV_per_atom": 7, "magnetic_order": "none"}, "notes_on_the_results": {"notes": ["A gap has been measured in this crystal, though the bands that are used here have none. So it may really be no metal, and the results hold only for the calculated state.", "In this method it is a semimetal, whose few free carriers depend on how the Fermi level is smeared. Their plasma energy comes out about 0.1 eV, which is too rough to count as a value, and the plasmon gets none either.", "Up to 8 eV, the mean ε₂ of the transitions between bands has local peaks of 8.4 at 1.5 eV, 10 at 4.0 eV and 9.3 at 5.4 eV. It is already over 1 at 0.3 eV, the lowest energy that is looked at, so no onset is given.", "At 633 nm, depending on the polarisation, it reflects 23% across c and 28% along c, a contrast of 5 points.", "Between 0.5 and 5 eV, a small sphere of it in water absorbs with its most prominent peak at 4.51 eV, where its cross-section for each volume is 37 μm² per μm³ and ε is 0.73 + 5.9i for the polarisation that absorbs most. The sphere's plasmon needs ε₁ near −3.5 and a small ε₂.", "From 7.74 eV to 8 eV, the highest that is looked at, ε₁ is negative for one polarisation and positive for another. But to count as hyperbolic it has to be larger in size than ε₂ in both, and no such range is 0.05 eV wide. Within that stretch it comes nearest at 7.92 eV, where ε is 0.17 + 5.2i across c and −1.1 + 4.8i along c."]}, "run_times": {"this_property": ["r²SCAN single point with independent-particle optics (8 atoms, 392 k-points, 55 empty bands): 19 min on 4 vCPUs (AMD EPYC)."]}}